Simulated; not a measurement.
{"formula": "MgHfIrAl", "space_group": "F-43m", "property": "infrared spectrum", "method": {"name": "r²SCAN, from the harmonic vibrations at Γ and the Born charges", "program": "dft", "known_error": "In our tests of r²SCAN on 200 measured infrared and Raman lines of 41 crystals, half of the frequencies were within 1.6% and nine in ten within 7%, soft ones worst, but no intensity was compared with a measurement."}, "notes": ["By symmetry, the optical modes are 3T2, seen in both Raman and infrared spectra.", "The lines are at their harmonic, transverse frequencies. Stability away from Γ wasn't calculated. Intensities are areas, averaged over directions and for a mole of the formula as it's written. A relative one has the largest as 100. Only the main shares of the kinetic energy are given.", "The values leave out spin–orbit coupling.", "The remaining notes are on the crystal's structure and ground state.", "In an intermetallic compound, boride, carbide or silicide of a transition metal, the gap in r²SCAN can be too wide as well as too narrow."], "structure": {"cell": {"a": 6.387}, "sites": [["Mg", "4a", 0, 0, 0], ["Hf", "4c", 0.25, 0.25, 0.25], ["Ir", "4b", 0.5, 0.5, 0.5], ["Al", "4d", 0.75, 0.75, 0.75]], "relaxed_in": "r²SCAN", "starting_structure": "a calculated one from the Open Quantum Materials Database"}, "values": {"infrared_active_lines": 3, "strongest_line_cm-1": 140, "its_intensity_km_per_mol": 1102, "total_intensity_km_per_mol": 1621, "highest_polar_longitudinal_frequency_cm-1": 343, "lines": [{"frequency_cm-1": 140, "symmetry": "T2", "relative_intensity": 100, "raman_active": true, "kinetic_energy": "Ir 54%, Hf 35%"}, {"frequency_cm-1": 232, "symmetry": "T2", "relative_intensity": 43, "raman_active": true, "kinetic_energy": "Al 60%, Hf 20%, Mg 20%"}, {"frequency_cm-1": 342, "symmetry": "T2", "relative_intensity": 4, "raman_active": true, "kinetic_energy": "Mg 66%, Al 31%"}]}, "ground_state": {"method": "r²SCAN", "program": "dft", "energy_above_hull_meV_per_atom": 56, "magnetic_order": "none"}, "notes_on_the_results": {"notes": ["The Born charges, as means over directions and each element's atoms, are 2.27 for Mg, 2.17 for Hf, −6.20 for Ir and 1.77 for Al. A flat surface's strongest phonon polariton, at which the permittivity is −1, lies at 254 cm⁻¹, and most of its motion is that of lines of higher frequency than the one at 140 cm⁻¹."]}, "run_times": {"this_property": ["r²SCAN DFPT Γ-point phonons, permittivity and Born charges with their ground state (4 atoms, 6×6×6 k-mesh, further k-points of its own for the field's response): 23 s on 4 vCPUs (Intel Xeon)."]}}